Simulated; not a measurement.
{"formula": "NaYbFeO3", "space_group": "C2/m", "property": "orbital make-up of the electronic states", "method": {"name": "r²SCAN+U (U = 2.5 eV on Fe), with Löwdin's projections of the states", "program": "our DFT code", "known_error": "In our tests on eleven compounds of Cr to Ni, VASP's U, which acts on other orbitals than our DFT code's, gave the d states 1 to 9 points more of the valence edge, in one made the lowest empty state another band's, and moved the d states' centre up by up to 0.4 eV and the anion's p down by up to 0.6 in the five where those were compared, while another choice of orbitals often changes a share by 10 to 60% of itself."}, "notes": ["Our DFT code projects the states on free atoms' orbitals, made orthogonal by Löwdin's method, and our own script averages over energy, so counts and shares are approximate.", "A shell's centre is the mean energy of the middle 80% of its filled states, over all its element's atoms, and its marks are the means around their 10% and 90% points. Its count includes its share of the bonds, so a formally empty shell has one too.", "What a shell has below the lowest energy that is counted, as in the 2s bands of N, O and F, is left out, so its count can be short.", "Energies are from the Fermi level, and states are counted down to −12 eV. A shell may have gaps between its marks, so its centre is a mean and needn't be a level. Weight in a distant band can pull a mark far out, and the centre too.", "The U lowers the filled states of the shell that it acts on and raises the empty ones, so these figures depend on its size.", "Densities of states are of both spins, and are converged to about 5%, except beside narrow peaks and in dips. Those at the Fermi level are averaged over about 0.1 eV, so beside a steep edge they take in its tail.", "The rest of the states lies in shells that aren't named, such as most elements' outer s, or in no orbital, as between the atoms. Most metals' empty p shells aren't projected on, so their neighbours' counts and shares take in part of that weight.", "The d shell of Yb is wide enough to take in part of the neighbours' states, so its weight in the filled states and at the Fermi level can be too high.", "These states are calculated without spin–orbit coupling, which would split Yb 4f.", "The remaining notes are on the crystal's structure and ground state.", "r²SCAN binds trivalent Yb too weakly, by about 0.6 eV for each Yb atom beyond its usual error, and divalent YbCl₂ by 0.4, in our tests against measurement. It also puts Yb's filled 4f levels too high, which narrows the gap of a compound of divalent Yb or closes it.", "The ground state's two gaps alone don't show whether spin–orbit coupling has inverted the bands.", "r²SCAN+U can choose the wrong magnetic order, or give one to a crystal that really has none.", "With a U, an order of the d orbitals can distort a crystal far more than it really does."], "caution": "The crystal's structure or ground state is in some doubt; see the notes after the results.", "structure": {"cell": {"a": 10.673, "b": 3.315, "c": 8.898, "beta": 115.04}, "sites": [["Na", "4i", 0.3294, 0, 0.1635], ["Yb", "2a", 0, 0, 0], ["Yb", "2c", 0, 0, 0.5], ["Fe", "4i", 0.3311, 0, 0.6674], ["O", "4i", 0.0112, 0, 0.2563], ["O", "4i", 0.338, 0, 0.4372], ["O", "4i", 0.3451, 0, 0.9014]], "relaxed_in": "r²SCAN+U (U = 2.5 eV on Fe)", "starting_structure": "a calculated one from the Open Quantum Materials Database"}, "values": {"filled_shells": {"Yb 5d": {"electrons_per_atom": 1.3, "centre_eV": -4.28, "lower_mark_eV": -5.8, "upper_mark_eV": -2.6}, "Yb 4f": {"electrons_per_atom": 13.1, "centre_eV": -1.89, "lower_mark_eV": -3.0, "upper_mark_eV": -1.0}, "Fe 3d": {"electrons_per_atom": 6.1, "centre_eV": -4.0, "lower_mark_eV": -6.1, "upper_mark_eV": -0.6}, "O 2p": {"electrons_per_atom": 5.1, "centre_eV": -3.58, "lower_mark_eV": -5.4, "upper_mark_eV": -1.7}}, "states_at_the_fermi_level_per_eV_per_atom": 0.35, "mean_states_per_eV_per_atom_in_ranges_from_the_fermi_level": {"−1.5 to 0 eV": 0.62, "−0.3 to 0 eV": 0.3, "0 to 0.3 eV": 0.53, "0 to 1.5 eV": 0.11}, "shares_at_the_fermi_level_percent": {"Yb 4f": 51, "Fe 3d": 43, "O 2p": 6, "the rest": 1}, "states_at_the_fermi_level_per_eV_per_atom_of_its_element": {"Yb 5d": 0.005, "Yb 4f": 1.06, "Fe 3d": 0.9, "O 2p": 0.042}}, "ground_state": {"method": "r²SCAN+U", "program": "our DFT code", "energy_above_hull_meV_per_atom": 37, "magnetic_order": "ferromagnetic", "kind_of_order_is_decided_in_this_method": false}, "notes_on_the_results": {"notes": ["Within 1.5 eV of the Fermi level the density of states, per eV and atom and averaged over about 0.1 eV, is highest (1.80) at −1.05 eV. It stays above half of that from −1.28 to −0.88 eV. Within 1.5 eV of the Fermi level it is lowest (0.000) at +1.25 eV.", "The remaining notes are on the crystal's structure and ground state.", "The crystal's relaxation began in space group Cmcm with 12 atoms in the primitive cell, and didn't keep that symmetry.", "The lowest calculated mixture of competing phases rests on the fitted energy of Fe, with which that metal's compounds are usually off by 0.1 eV for each of its atoms, and seldom by over 0.3. Alloys and other metal-rich compounds of Fe are left out in r²SCAN+U, and one of them might lower the mixture.", "The magnetic order is undecided, since the lowest states are too close to rank with confidence.", "The electrons with a U may settle in several states, and this is the lowest that a search found in this cell.", "The crystal comes out as a metal with its U, which suits insulators: a U favours moments, and an order of charges or orbitals that would open a gap can be missed."]}, "run_times": {"this_property": ["Our DFT code, r²SCAN+U single point with density of states (12 atoms, 11×11×11 k-mesh, 21×21×21 k-mesh for the density of states, spin-polarised): 7.6 min on 16 vCPUs (Intel Xeon)."]}}